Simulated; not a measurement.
{"property": "capture of carriers at a defect's level", "host": "Hf₀.₅Zr₀.₅O₂ in hafnia's polar orthorhombic form, with Hf and Zr in alternate (001) planes", "formula": "HfZrO4", "space_group": "Pc", "defect": "La on a site of Zr next to Mg on a site of Hf", "symbol": "La_Zr–Mg_Hf", "level": "(-1/-2)", "series": ["Capture at the levels of La_Zr–Mg_Hf in Hf₀.₅Zr₀.₅O₂ in hafnia's polar orthorhombic form, with Hf and Zr in alternate (001) planes", "Capture at the (-1/-2) level of La_Zr in Hf₀.₅Zr₀.₅O₂ in hafnia's polar orthorhombic form, with Hf and Zr in alternate (001) planes, alone and with a neighbouring defect", "Capture at the (-1/-2) level of Mg_Hf in Hf₀.₅Zr₀.₅O₂ in hafnia's polar orthorhombic form, with Hf and Zr in alternate (001) planes, alone and with a neighbouring defect"], "method": "Every value is calculated by DFT, and not measured, in our plane-wave PAW DFT code. Each is under its method's name: the screened hybrid HSE06; DD-r²SCAN, which is r²SCAN with a share of 1/ε∞ = 0.205 of unscreened exact exchange; the middle-range hybrid HISS; or plain r²SCAN, whose gap is too narrow. The cell has 144 sites, on r²SCAN's lattice, with one mean-value k-point and smooth cutoffs centred on 510 eV (HSE06 and HISS) and 540 eV (DD-r²SCAN and r²SCAN). Each charge's start came from a search of many sites, shapes and spins in r²SCAN and HSE06, on an earlier build. HSE06 relaxed those starts. To find two states that a downhill path joins, one charge's structure is then given the other charge and relaxed. Each method relaxed both states at those spins, and followed each along the line through the minima, with closed shells kept unpolarised. Lower electronic states were searched for at both minima's structures, and not at the other points. The points take a looser SCF tolerance than the default, which moved a test's energy by under 0.2 meV. Where the carrier leaves its orbital on the defect, the difference of the two curves is extended as a straight line. Levels have Kumagai and Oba's correction (Phys. Rev. B 89, 195205), and count from that method's own band edges. The ions beyond the cell are added, as a second vibration that a point charge displaces, to the relaxation energies, Huang–Rhys factors, light, barriers and cross-sections. Cross-sections follow Alkauskas, Yan and Van de Walle (Phys. Rev. B 90, 075202), on each method's anharmonic curves. All take HSE06's electron–phonon coupling with the bands within 26 meV of the edge, uncorrected for the cell's charge, and a point charge's Sommerfeld factor at HSE06's harmonic mean mass. That analysis is by our own code. There is no spin–orbit coupling, dispersion term, vibrational entropy or narrowing of the gap by vibrations.", "lab_check": {"result": "This kind missed most of the marks that were set before it was compared with measurements. Only its levels passed. The figures are HSE06's, mostly for Si, Ge and GaN, and no gate oxide or silicon nitride was checked.", "levels": "Passed in HSE06 and DD-r²SCAN, and missed in the other two. 55 of 57 were found, and missed by 0.13 eV on average (10% of the gap), and by up to 0.67. DD-r²SCAN's missed by 0.13, HISS's by 0.18 and r²SCAN's by 0.28. Differences within a host missed by 0.14 eV, which is 90% of their mean size, though those over 0.2 eV had the right sign in 93% of pairs. The only three in oxides (Ga₂O₃ and ZnO) were all about 0.4 eV too shallow (34 to 71% of their depth). HSE06's gaps of GaN and AlN are 8% too narrow, and the other hybrids' 5 to 16% too wide. Oxides' gaps may be further off.", "relaxation_energies": "Missed. 20 were too large by 0.17 eV on average (53% of the measured mean), as an offset and not a factor, and the other hybrids' were larger still. In GaN about 0.07 eV of that comes from how the measured ones are defined. Changes within a host were good to 28%, and those over 0.1 eV had the right sign in 96% of pairs. Ten phonon energies were 37% too low, largely as they leave out the ions beyond the cell.", "light": "Missed. All 16 energies were too low, by 0.45 eV on average (17%; DD-r²SCAN's missed by 12% and HISS's by 11%) and by up to 1.3 in ZnO, though changes over 0.2 eV within a host all had the right sign. Ten widths in GaN were within 11% on average, but their order was unreliable.", "cross_sections": "Missed badly. 30 of 44 got a value. The 16 that release under three times their relaxation energy were off by a median factor of 10, and by up to 10⁵. The other 14 were off by a median factor of about 6,000, and by up to 10¹⁰ or more, nearly all too low, as were all 7 at attractive centres.", "barriers": "Missed. The cross-sections' own had a value for only 11, which missed by 0.02 eV on average, or as much as their size. Of the 16 classical barriers on the curves, 8 were under 0.1 eV, and the rest were 0.12 to 2.3 eV. So a high barrier or a small cross-section here doesn't show that the real capture is slow."}, "known_error": "A random sample, of 69 levels of 25 defects, was repeated in HSE06 in a cell about twice as large, at one k-point. In gaps over 2 eV the levels moved by 0.3% of the gap on average, the relaxation energies by 1.5% of their mean and the barriers by 5% of theirs. In narrower gaps those were 1.3%, 7% and 27%, the last mostly in a few cases. Cross-sections typically moved under twofold, but at worst by over 10⁵ (in Ge). By the later, fuller set of those repeats, about one in nine distances between the minima, and one in seven Huang–Rhys factors, moved by 10% or more. Searching 26 crossings in all coordinates changed their barriers by about 20% of their mean, and lowered 5 by over 0.1 eV. In a small cell, VASP's HSE06 repeated 172 sums of the two relaxation energies to 0.3% of their mean in the wider gaps, and to 0.5% in the narrower. In one more it ended in another electronic state, and was 55% higher. A barrier that rests on an extended curve is rough. Searching 61 defects again, with three times the random moves, found a lower state at 7 of their 183 stable charges (4%).", "definitions": "Q is the mass-weighted distance along the straight line from the higher charge's minimum (x = 0) to the lower's (x = 1). A charge's relaxation energy is its energy at the other's structure above its own minimum. Its phonon energy is from the cell's curvature along Q about that minimum, and its Huang–Rhys factor counts the phonons in its relaxation. A barrier on the curves is the least classical energy at which the two states meet, with the carrier at its band's edge. Tunnelling or a crossing off the line can make a real activation energy far lower, and a repulsive centre's field adds to it. Marcus's is (released − λ)²/4λ, for the mean relaxation energy λ, where the two are within twofold. A capture is inverted if it releases more than the final charge's relaxation energy. Light's energies are vertical ones, between the level and that band's edge. They're given where they lie in the gap and both charges keep the carrier on the defect, and don't show that it glows. A width is at half height, for a Gaussian. It takes one vibration along the line for all those in the cell, and so is narrower than they would give wherever soft and stiff ones both take part. A cross-section is for direct capture by many phonons alone, into one final structure, and is the coefficient over √(3kT/m), with the density-of-states mass. It leaves out capture through excited or hydrogen-like states, other vibrations, Auger capture and light, so a real one can be far larger. The carrier is taken to be in its band, though many oxides trap holes by themselves. A host's atom between the sites, with an empty site beside it, has sometimes just swung aside by about 1 Å, with its bonds whole. A small v is a vacancy.", "notes_with_values_in_HSE06_unless_they_name_another_method": ["In this host HSE06 traps a hole with no defect, about 0.35 eV from its band's edge. So a defect binds one only by as much as its level is deeper than that.", "Some of these results are doubtful; see the notes after them."], "band_gap_eV": {"HSE06": 5.62, "DD-r²SCAN": 6.33, "HISS": 6.49, "r²SCAN": 4.47}, "level_above_valence_band_eV": {"HSE06": 1.93, "DD-r²SCAN": 2.15, "HISS": 2.56, "r²SCAN": 0.92}, "distance_between_the_minima_u½Å": {"HSE06": 4.36, "DD-r²SCAN": 4.41, "HISS": 4.47, "r²SCAN": 4.52}, "longest_move_of_an_atom_Å": {"HSE06": 0.56, "DD-r²SCAN": 0.55, "HISS": 0.57, "r²SCAN": 0.54}, "part_of_each_relaxation_energy_from_ions_beyond_the_cell_eV": 0.29, "states": [{"charge": -1, "net_spin_μB": 0, "structure_in_HSE06": "One O lies between the sites, with 1 O at 1.45 Å, 1 Mg at 2.04 Å, 1 Zr at 2.11 Å and 1 La at 2.80 Å. One La lies 0.30 Å from a 7-fold site of Zr, with 8 O at 2.32 to 2.80 Å. One Mg lies 0.31 Å from a 7-fold site of Hf, with 6 O at 1.97 to 2.40 Å. A 3-fold site of O is empty, 1.05 Å from the O, 1.75 Å from the La and 2.41 Å from the Mg. Of the host's other atoms, these have drawn together: Zr–O from 3.23 to 2.57 Å.", "relaxation_energy_eV": {"HSE06": 2.4, "DD-r²SCAN": 2.47, "HISS": 3.07, "r²SCAN": 1.37}, "phonon_energy_meV": {"HSE06": 53, "DD-r²SCAN": 51, "HISS": 55, "r²SCAN": 47}, "Huang_Rhys_factor": {"HSE06": 44.0, "DD-r²SCAN": 46.0, "HISS": 54.0, "r²SCAN": 26.0}}, {"charge": -2, "net_spin_μB": 1, "structure_in_HSE06": "One La lies on a 7-fold site of Zr, with 8 O at 2.32 to 2.89 Å. One Mg lies on a 7-fold site of Hf, with 7 O at 2.01 to 2.53 Å. Those two atoms are 3.68 Å apart.", "relaxation_is_a_rough_one_from_an_extended_curve_in": "HSE06, DD-r²SCAN, HISS and r²SCAN", "relaxation_energy_eV": {"HSE06": 4.28, "DD-r²SCAN": 4.36, "HISS": 4.72, "r²SCAN": 3.88}, "phonon_energy_meV": {"HSE06": 36, "DD-r²SCAN": 35, "HISS": 36, "r²SCAN": 31}, "Huang_Rhys_factor": {"HSE06": 110.0, "DD-r²SCAN": 120.0, "HISS": 130.0, "r²SCAN": 120.0}}], "electron_capture": {"reaction": "La_Zr–Mg_Hf(-1) + e⁻ → La_Zr–Mg_Hf(-2)", "centre": "repulsive", "energy_released_eV": {"HSE06": 3.69, "DD-r²SCAN": 4.19, "HISS": 3.93, "r²SCAN": 3.55}, "barrier_rests_on_an_extended_curve_in": "HSE06, DD-r²SCAN, HISS and r²SCAN", "barrier_on_the_curves_eV": {"HSE06": 0.02, "DD-r²SCAN": 0.0, "HISS": 0.04, "r²SCAN": 0.01}, "Marcus's_barrier_eV": {"HSE06": 0.01, "DD-r²SCAN": 0.04, "HISS": 0.0}, "no_cross_section": "No usable electron–phonon coupling was obtained."}, "hole_capture": {"reaction": "La_Zr–Mg_Hf(-2) + h⁺ → La_Zr–Mg_Hf(-1)", "centre": "attractive", "energy_released_eV": {"HSE06": 1.93, "DD-r²SCAN": 2.15, "HISS": 2.56, "r²SCAN": 0.92}, "barrier_rests_on_an_extended_curve_in": "r²SCAN", "barrier_on_the_curves_eV": {"HSE06": 0.08, "DD-r²SCAN": 0.04, "HISS": 0.06}, "Marcus's_barrier_eV": {"HSE06": 0.15, "DD-r²SCAN": 0.12, "HISS": 0.11}, "no_cross_section": "No usable electron–phonon coupling was obtained."}, "agreement_between_methods": {"the_level_lies": {"in the gap's lower half": "HSE06, DD-r²SCAN, HISS and r²SCAN"}, "the_lower_barrier_on_the_curves_is": {"the electron's": "HSE06 and r²SCAN", "neither, within 0.05 eV or both too high": "DD-r²SCAN and HISS"}, "the_electron's_capture_is": {"not inverted": "HSE06, DD-r²SCAN, HISS and r²SCAN"}, "the_hole's_capture_is": {"not inverted": "HSE06, DD-r²SCAN, HISS and r²SCAN"}, "range_of_λ_among_the_hybrids_as_percent_of_its_mean": 16}, "atoms_in_HSE06": {"orbital_that_takes_the_carrier": "By Löwdin's projections at x = 0.4 and one k-point, which can make like atoms differ, it has 42% on O1 (mostly p) and 40% on O2 (mostly p), and 2% on the half of the atoms that is furthest from the defect.", "bonds_and_near_distances_that_change_most_Å_from_-1_to_-2": ["O2–O1 1.450 → 2.108", "Zr1–O13 2.570 → 3.096", "O1–La1 2.800 → 2.321", "O2–Zr1 2.306 → 2.151", "Hf1–O2 2.275 → 2.132", "O12–La1 2.765 → 2.888"], "columns": "atom | place at x = 0, in Å from the defect's middle | move to x = 1, in Å | moments at x = 0 and 1, in μB | Bader charges likewise", "nearest_atoms": ["O1 | 0.66 -0.77 0.07 | -0.31 0.40 0.23 | 0.00 0.51 | -0.77 -1.07", "La1 | -0.44 1.58 1.13 | -0.02 0.05 0.02 | 0.00 0.05 | 2.20 2.19", "Mg1 | -0.47 -0.93 -1.62 | 0.09 0.03 0.10 | 0.00 0.00 | 1.76 1.77", "O2 | 1.02 -2.18 0.07 | 0.03 -0.16 -0.07 | 0.00 0.38 | -0.76 -1.14", "O3 | -1.18 0.85 -2.08 | -0.02 -0.01 -0.04 | 0.00 0.00 | -1.43 -1.42", "O4 | -1.92 -1.93 -2.72 | 0.01 0.00 0.00 | 0.00 0.00 | -1.42 -1.41", "O5 | 0.82 -2.25 -2.61 | 0.01 -0.02 -0.03 | 0.00 0.00 | -1.44 -1.43", "Zr1 | 2.32 -0.79 1.36 | -0.19 -0.13 -0.18 | 0.00 -0.01 | 2.71 2.72", "O6 | -1.68 -1.91 -0.12 | -0.03 -0.01 -0.02 | 0.00 0.00 | -1.41 -1.40", "O7 | 0.87 2.93 2.48 | 0.02 0.01 0.02 | 0.00 0.00 | -1.38 -1.38", "O8 | -2.46 0.73 0.36 | -0.03 0.02 -0.01 | 0.00 0.00 | -1.36 -1.35", "O9 | -1.24 0.73 3.18 | 0.02 0.03 0.04 | 0.00 0.00 | -1.37 -1.37", "O10 | 1.45 0.33 -2.33 | 0.02 -0.07 0.08 | 0.00 0.00 | -1.36 -1.38", "O11 | 1.08 2.93 -0.20 | 0.02 0.01 0.01 | 0.00 0.00 | -1.38 -1.38", "O12 | 1.31 0.28 2.83 | 0.07 -0.06 0.04 | 0.00 0.00 | -1.40 -1.40", "Zr2 | -0.65 -3.20 1.19 | 0.03 0.02 -0.05 | 0.00 0.00 | 2.73 2.73", "Hf1 | 2.39 -3.20 -1.43 | -0.02 -0.01 0.00 | 0.00 0.01 | 2.77 2.77", "O13 | 3.93 0.63 2.78 | 0.13 0.14 0.15 | 0.00 0.00 | -1.41 -1.39", "Zr3 | 2.05 -5.89 1.15 | -0.01 -0.01 0.00 | 0.00 0.00 | 2.74 2.73"]}, "curves_in_HSE06": {"columns": "x | Q in u½Å | the cell's energy in eV above its own minimum, of La_Zr–Mg_Hf(-1) | of La_Zr–Mg_Hf(-2). Brackets mark a point that the curve leaves out, as one charge's electrons are changing their state there or before it, and a dash one that wasn't obtained.", "points": ["-0.51 | -2.24 | 2.645 | –", "-0.40 | -1.75 | 1.440 | –", "-0.28 | -1.23 | 0.633 | –", "-0.17 | -0.76 | 0.219 | (4.093)", "0.00 | 0.00 | 0.000 | (3.792)", "0.20 | 0.87 | 0.203 | 2.455", "0.40 | 1.74 | 0.671 | 1.279", "0.60 | 2.61 | 1.233 | 0.524", "0.80 | 3.49 | 1.743 | 0.122", "1.00 | 4.36 | 2.118 | 0.000", "1.21 | 5.28 | (2.396) | 0.122", "1.47 | 6.41 | (2.772) | 0.583", "1.74 | 7.59 | (3.446) | 1.403", "2.01 | 8.76 | – | 2.692"]}, "host_crystal": {"primitive_cell_Å": ["0.0000 5.0511 0.0000", "-0.0077 0.0000 5.0781", "5.2654 0.0000 -0.0080"], "supercell_matrix": [[-2, 1, -1], [1, -2, -1], [-1, -2, 1]], "nearest_image_Å": 12.5, "means_over_directions_in_r²SCAN": {"optical_permittivity": 4.88, "static_permittivity": 23.6, "mean_longitudinal_optical_phonon_meV": 83}, "masses_of_one_band_and_valley_in_HSE06": {"electron": {"density_of_states": 1.8, "harmonic_mean": 1.8}, "hole": {"density_of_states": 2.5, "harmonic_mean": 1.7}}}, "notes_on_the_results": {"notes_with_values_in_HSE06_unless_they_name_another_method": ["At the other charge's structure La_Zr–Mg_Hf(-1) has a lower electronic state than the one whose values are given: by 0.45 eV in HSE06 (net spin 2 μB), 0.57 eV in DD-r²SCAN (net spin 0 μB), 0.59 eV in HISS (net spin 0 μB) and 0.30 eV in r²SCAN (net spin 2 μB).", "La_Zr–Mg_Hf(-2) is never the lowest charge (a negative U), by at least 0.26 eV: -1 and -3 are equal at 1.67 eV from the valence band's edge.", "In r²SCAN the relaxation energy of La_Zr–Mg_Hf(-1) is from a calculated point that the curves leave out, where the carrier has partly spread. The extended curve passes above it, at 1.52 eV, since the spreading lowers that point and the extension can overshoot, so the hole's barrier is rough."]}, "run_times": ["HSE06 relaxation and search for lower electronic states in our DFT code, 3 runs (144 atoms): 34 to 39 s each on one H100.", "HSE06 in our DFT code: both charges' relaxations, the points of both curves, and the searches for lower electronic states (144 atoms): 306 s on one H100.", "HSE06 relaxation of the perfect supercell, and band edges in the primitive cell, in our DFT code (144 atoms): 24 s on one H200.", "HSE06 electron–phonon couplings with the band edges in our DFT code (144 atoms): 64 s on one H100.", "DD-r²SCAN in our DFT code: both charges' relaxations, the points of both curves, and the searches for lower electronic states (144 atoms): 302 s on one H100.", "DD-r²SCAN relaxation of the perfect supercell, and band edges in the primitive cell, in our DFT code (144 atoms): 24 s on one H200.", "HISS in our DFT code: both charges' relaxations, the points of both curves, and the searches for lower electronic states (144 atoms): 420 s on one H100.", "HISS relaxation of the perfect supercell, and band edges in the primitive cell, in our DFT code (144 atoms): 34 s on one H200.", "r²SCAN in our DFT code: both charges' relaxations, the points of both curves, and the searches for lower electronic states (144 atoms): 1,310 s on 32 vCPUs (AMD EPYC 9755).", "r²SCAN relaxation of the perfect supercell, and band edges in the primitive cell, in our DFT code (144 atoms): 17 s on 32 vCPUs (AMD EPYC)."]}